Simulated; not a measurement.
{"formula": "Zr2C", "space_group": "Fd-3m", "property": "surface energy and work function", "of": {"face": "(1 1 1)", "terminations": ["4 Zr, with 3 C at 1.31 Å beneath it as cut", "C, with 4 Zr at 1.42 Å beneath it as cut"]}, "method": {"name": "r²SCAN on a slab", "program": "dft", "known_error": "In our r²SCAN tests, work functions were 0.2 eV too low on average and up to 0.7 (37 faces of 16 crystals), and five elements' mean surface energies within 21% of measurement; compounds' are untested."}, "notes": ["The surface stress is rough: in our test on one face of a metal, it went from 0.8 to 1.9 N/m with the mesh and the thickness.", "The cut breaks 31.2 Zr–Zr (3.34 to 3.51 Å) and 7.8 Zr–C (2.29 Å) bonds per nm², for the two new faces together.", "The slab's two sides differ, so its energy and stress are their means, and any pair of numbers is in the order of the terminations.", "The slab is bare and stoichiometric. A learned potential (PET-OMat) chose its cut and starting positions, from which r²SCAN relaxed it, with its middle held. A reconstruction may have been missed, and no other thickness was tried."], "structure": {"origin_choice": 2, "cell": {"a": 9.428}, "sites": [["Zr", "32e", 0.2432, 0.2432, 0.2432], ["C", "16c", 0, 0, 0]], "relaxed_in": "r²SCAN", "starting_structure": "a calculated one from the Open Quantum Materials Database", "slab": {"atoms": 24, "thickness_A": 10.9, "surface_cell": {"a": 6.67, "b": 6.67, "gamma": 120.0}}}, "values": {"mean_surface_energy_J_per_m2": 2.25, "work_function_eV": [4.47, 4.71], "mean_tensile_surface_stress_averaged_over_directions_N_per_m": 1.2, "outer_atoms_move_out_from_slab_middle_A": [{"Zr": -0.02}, {"C": -0.31}]}, "ground_state": {"method": "r²SCAN", "program": "dft", "energy_above_hull_meV_per_atom": 0, "magnetic_order": "none"}, "notes_on_the_results": {"notes": ["Another cut of this face gives 2.26 J/m²."]}, "run_times": {"this_property": ["The learned potential PET-OMat, first guess at the structure, which DFT may not use (12 atoms): 9 s on 4 vCPUs (AMD EPYC).", "The learned potential PET-OMat, screening and relaxations of candidate slabs, 3 runs (at most 112 atoms): from 49 s (1 face) to 4.2 min (8 faces) on 16 vCPUs, summing to 5.8 min.", "r²SCAN relaxation in a fixed cell, 5 runs (cell with vacuum): from 23 s (24 atoms, 36 k-points, 5 steps) to 71 s (48 atoms, 24 k-points, 5 steps) on 16 vCPUs (AMD EPYC), summing to 4.2 min.", "r²SCAN single point, 6 runs: from 19 s (24 atoms, 81 k-points, cell with vacuum) to 96 s (24 atoms, 540 k-points) on 16 vCPUs (AMD EPYC), summing to 5.7 min.", "r²SCAN single point, 3 runs (12 atoms): from 51 s (1,134 k-points) to 82 s (1,080 k-points) on 4 vCPUs (AMD EPYC), summing to 3.2 min.", "Together these used 4.4 vCPU-hours.", "These runs were for 5 cuts of its faces together."]}}